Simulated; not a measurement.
{"film": "amorphous In–Zn oxide (In:Zn = 5:1)", "defect": "one added H", "method": "Plane-wave PAW DFT in VASP 6.6.1, with the potentials In_d, Ga_d_GW, Zn, O and H, at 450 eV, in a periodic amorphous cell of about 72 metal atoms, made self-consistent at the one k-point (¼, ¼, ¼). Each run begins with a rough one in PBEsol, which in a charged cell gives a BRMIX warning, as it starts from neutral atoms. Every run is a single point at a structure that r²SCAN relaxed in our DFT code, in a cell that a learned potential had quenched. A defect's structure is a minimum from a search about one site. It needn't be the lowest there, nor its charge the stable one. The cell has one defect for about 100 O, and a uniform background cancels any charge. Its O are matched to the perfect film's by the least movement, which also names any vacant site, and a distance from the defect is from the nearest of that site and its H. r²SCAN and LAK are meta-GGAs, and HSE06 is a screened hybrid. A quadrupole coupling, as NMR sees it, is C_Q = eQV_zz/h, where V_zz is the largest principal value in size of the electric field gradient at the nucleus, with the atoms at rest and no spin. η is that tensor's asymmetry, from 0 to 1, and near 1 the sign of C_Q means little. Q is 2.85783 for ²H, −25.58 for ¹⁷O, 772 for ¹¹⁵In, 107 for ⁷¹Ga and 122 for ⁶⁷Zn, in mb (Pyykkö, Mol. Phys. 116, 1328, 2018), the last good to 8%. The cores are frozen, so their polarisation is left out. The atoms described are any H, any hydroxyl's O, the nearest metal to any H on metal and, where electrons are trapped, the nearby metal or pair of metals whose spheres gain most s electrons in r²SCAN. Beside an H, those must also match the metals that hold the electrons in our DFT code. If that leaves no O or no metal, the most changed one is added, which is that within 4 Å whose 1s level the defect moves most, up or down. In, Ga and Zn count as bonded to O within 2.65, 2.35 and 2.5 Å, and to H within 2.45, 2.2 and 2.25, and H to O within 1.3.", "film's_making": "The film is modelled by 7 cubic, periodic and stoichiometric cells of 174 atoms, with no surface and no hydrogen of their own. A learned potential cooled each from a melt, at 30 K/ps from 1,900 to 700 K, at no pressure. Most compositions were cooled more slowly, but those like this one then tend to crystallise. 1 more of this film's cells was dropped for beginning to crystallise. r²SCAN relaxed the cells to zero pressure, though a cube keeps a shear stress of about 1 GPa, and aged them: it put a vacancy (neutral, and +2) or a proton at each O, or a hydride beside each metal atom, relaxed, undid that and relaxed again, and kept any form that was over 0.04 eV lower with no O–O or metal–metal bond. A wider search can still find lower ones. A sputtered or ALD film isn't made so, and its structure may differ.", "known_errors": "Against PySCF's r²SCAN with all electrons in 11 small molecules, the gradients at In, Ga and Zn were on average 10 to 12% too small with the usual potentials, and 2 to 4% with semicore ones, which free the next s and p shells. With either they were about 4% too small at O, and 3% too large at H. In four cells of amorphous InGaZnO₄, semicore potentials raised In's by 10%, Ga's by 9% and Zn's by 4%. No value here is corrected for that. In five defects' cells with the usual potentials, a cutoff of 600 eV or four k-points moved an element's in r²SCAN by under 1% on average. No larger cell was tried, and no second code has repeated a film.", "lab_check": "Against seven measured couplings of Zn, Ga and O in crystalline oxides and hydroxides, r²SCAN's median miss was 20%, which misses our bar of 15%, LAK's 20% and HSE06's 18%. r²SCAN's were 20 to 26% too small at three Ga, 43% at the one Zn, and up to 17% too large at three O. With semicore potentials, which we tried afterwards, its median miss was 18%. We found none at In or H, or in a film.", "series": "Quadrupole couplings: added H atoms in amorphous In–Zn oxide (In:Zn = 5:1)", "cell": {"name": "cell 3, site 94", "atoms_with_no_defect": "In60 Zn12 O102", "side_Å": 13.24, "film's_density_g/cm³": 6.63}, "charge": "−1", "hydrogen_is": "a hydroxyl", "atoms_within_4_Å_of_the_defect_or_described_below,_by_their_numbers_in_this_cell,_xyz_in_Å": "H 174: 0.00 0.00 0.00; O 87: 0.36 0.26 0.87; O 105: -1.15 -1.03 -1.46; In 52: 0.89 2.19 1.30; In 6: -0.37 -0.93 2.55; O 112: 2.11 1.46 -1.31; O 134: 1.54 -1.78 -1.68; In 44: -1.80 0.94 -2.13; O 111: -2.05 -1.48 1.56; O 141: -2.51 1.59 -0.32; O 95: 0.97 -2.44 1.64; In 34: 0.93 -3.11 -0.31; In 0: 3.25 -0.20 -0.48; Zn 63: -0.02 -1.40 -3.01; In 36: -3.20 0.12 0.95; O 94: -1.36 1.05 3.22; O 106: -0.64 3.51 1.11; In 2: -2.53 -2.64 -0.84; In 13: 3.00 -1.17 2.11; O 128: 1.44 -0.51 3.60; O 86: -1.11 3.02 -2.23", "about_this_form": ["A wider search in r²SCAN has since found a lower form at this site and charge.", "Its H is bonded as at charge +1, and metals nearby trap the two further electrons. Except in Ga-rich films with no In, such forms nearly always lie over their site's form at +1 in HSE06, even with the Fermi level at the conduction edge.", "The film doesn't go back once this defect is undone, so its changes include a lasting rearrangement."], "nuclei": [{"nucleus": "²H of atom 174", "is": "a hydroxyl's H", "neighbours_(and_how_many_O_each_metal_has)": "nearest O at 0.978 and 2.13 Å; its O has In at 2.05 Å (4 O), In at 2.18 Å (6 O)", "C_Q_MHz": {"r²SCAN": 0.26, "LAK": 0.26, "HSE06": 0.261}, "η": {"r²SCAN": 0.07, "LAK": 0.06, "HSE06": 0.07}}, {"nucleus": "¹⁷O of atom 87", "is": "a hydroxyl's O", "neighbours_(and_how_many_O_each_metal_has)": "In at 2.05 Å (4 O), In at 2.18 Å (6 O); H at 0.978 Å", "from_the_defect_Å": 0.98, "in_the_perfect_film": "In at 2.08 Å (5 O), In at 2.10 Å (6 O), In at 2.10 Å (5 O)", "moved_from_there_Å": 1.68, "in_the_perfect_film_in_r²SCAN": {"C_Q_MHz": -5.26, "η": 0.97}, "C_Q_MHz": {"r²SCAN": -6.83, "LAK": -6.98, "HSE06": 6.99}, "η": {"r²SCAN": 1.0, "LAK": 0.92, "HSE06": 0.97}}, {"nucleus": "¹¹⁵In of atom 0", "is": "a metal with a share of the trapped electrons", "neighbours": "O at 2.11, 2.17, 2.17 and 2.62 Å; nearest metal In at 2.78 Å", "from_the_defect_Å": 3.29, "in_the_perfect_film": "O at 2.07, 2.08, 2.12, 2.13 and 2.15 Å; nearest metal In at 3.01 Å", "moved_from_there_Å": 0.33, "s_electrons_gained_in_r²SCAN": 0.13, "in_the_perfect_film_in_r²SCAN": {"C_Q_MHz": 191, "η": 0.24}, "C_Q_MHz": {"r²SCAN": -364, "LAK": -378, "HSE06": -386}, "η": {"r²SCAN": 0.1, "LAK": 0.09, "HSE06": 0.09}}, {"nucleus": "¹¹⁵In of atom 13", "is": "a metal with a share of the trapped electrons", "neighbours": "O at 2.10, 2.25, 2.25, 2.44 and 2.44 Å; nearest metal In at 2.78 Å", "from_the_defect_Å": 3.85, "in_the_perfect_film": "O at 2.07, 2.10, 2.15, 2.23, 2.36 and 2.39 Å; nearest metal In at 3.27 Å", "moved_from_there_Å": 0.35, "s_electrons_gained_in_r²SCAN": 0.1, "in_the_perfect_film_in_r²SCAN": {"C_Q_MHz": -297, "η": 0.44}, "C_Q_MHz": {"r²SCAN": -269, "LAK": -282, "HSE06": -286}, "η": {"r²SCAN": 0.49, "LAK": 0.47, "HSE06": 0.47}}], "other_atoms_within_4_Å": {"columns": "the atom (and its neighbours), its distance from the defect in Å, C_Q in MHz in the perfect film in r²SCAN, the same here in r²SCAN, LAK and HSE06, and η here in r²SCAN", "rows": ["O 105 (In2Zn) 2.13 2.89 -3.87 -3.68 -4.13 0.59", "In 52 (4 O, was 5 O) 2.70 211 226 221 237 0.52", "In 6 (6 O, was 5 O) 2.74 235 -271 -270 -284 0.38", "O 112 (In3) 2.88 2.58 3.43 3.14 3.58 0.02", "O 134 (In3Zn, was In3) 2.89 5.07 -3.45 -3.25 -3.68 0.08", "In 44 (5 O, was 4 O) 2.94 -378 -234 -232 -248 0.68", "O 111 (In3, was In4) 2.97 1.63 2.27 2.09 2.44 0.33", "O 141 (In3) 2.99 -3.64 3.55 3.27 3.73 0.47", "O 95 (In4) 3.09 2.44 2.46 2.30 2.72 0.53", "In 34 (4 O, was 5 O) 3.26 243 -245 -242 -261 0.88", "Zn 63 (5 O, was 4 O) 3.32 23.1 13.6 13.8 13.8 0.71", "In 36 (5 O, was 6 O) 3.34 -227 -249 -247 -263 0.83", "O 94 (In3, was In4) 3.65 3.34 6.15 5.81 6.44 0.46", "O 106 (In3, was In4) 3.73 -1.51 4.63 4.29 4.89 0.02", "In 2 (5 O, was 6 O) 3.75 238 -291 -289 -305 0.90", "O 128 (In4) 3.90 2.04 2.05 1.86 2.22 0.35", "O 86 (In3) 3.91 5.23 5.08 4.60 5.44 0.35"]}, "run_times": ["r²SCAN ground state, with core levels and field gradients, in VASP, 2 runs (174 to 175 atoms): 452 to 604 s each on 16 vCPUs (AMD EPYC, Intel Xeon).", "LAK ground state, with core levels and field gradients, in VASP (175 atoms): 824 s on 16 vCPUs (Intel Xeon).", "HSE06 ground state, with core levels and field gradients, in VASP (175 atoms): 2,122 s on 16 vCPUs (Intel Xeon)."]}